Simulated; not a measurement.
{"formula": "Ti3Ir", "space_group": "Pm-3n", "property": "sound speeds, the Debye temperature, and rough estimates of the thermal conductivity", "method": {"name": "Christoffel's equation for sound, starting from the crystal as relaxed in BEEF-vdW", "program": "VASP 6.6.1", "in_general": "The elastic constants, from strained cells in the ground state's own method, give the speeds and the Debye temperature. Cahill's model gives the conductivity of a glass, and Slack's formula a rough one for the crystal, with no scattering calculated and the anharmonicity guessed from Poisson's ratio. In our test on 51 measured crystals, with r²SCAN's elastic constants, Slack's was typically off by a factor of 2.6, either way. The ground state's own program gives the stresses. Our own scripts fit the elastic constants to them, and apply the published formulas."}, "structure": {"cell": {"a": 5.018}, "sites": [["Ti", "6c", 0.25, 0, 0.5], ["Ir", "2a", 0, 0, 0]], "relaxed_in": "BEEF-vdW", "starting_structure": "a measured one from the Crystallography Open Database"}, "values": {"longitudinal_sound_speed_of_a_polycrystal_in_km/s": null, "shear_sound_speed_of_a_polycrystal_in_km/s": null, "Debye_mean_of_the_sound_speeds_in_km/s": null, "highest_sound_speed_in_any_direction_in_km/s": null, "lowest_sound_speed_in_any_direction_in_km/s": null, "acoustic_impedance_of_a_polycrystal_in_MRayl": null, "Debye_temperature_from_the_elastic_constants_in_K": null, "least_lattice_thermal_conductivity_at_300_K_by_Cahill's_model_in_W/(m_K)": null, "lattice_thermal_conductivity_at_300_K_by_Slack's_formula_in_W/(m_K)": null}, "notes_on_the_results": {"notes": ["Sound, from the elastic constants by VASP's BEEF-vdW: not settled. Two cells with opposite strains lie on average 0.92 meV per atom lower than they would if their stress were linear in the strain, so the stresses give no reliable elastic constants. That happens where a strain of that size tips the atoms towards another arrangement."]}, "run_times": {"this_calculation": ["The learned potential PET-OMat, finite-difference Hessian to precondition DFT's relaxation, 3 runs (8 atoms): 1 to 36 s each on 4 vCPUs, summing to 73 s.", "VASP, BEEF-vdW relaxation in a fixed cell for the elastic constants, 3 runs (8 atoms, 14×14×14 k-mesh): from 4.3 min (1 step) to 54 min (6 steps) on 16 vCPUs, summing to 79 min.", "VASP, BEEF-vdW single point for the elastic constants (8 atoms, 14×14×14 k-mesh): 4.0 min on 16 vCPUs (AMD EPYC).", "Together these used 22 vCPU-hours."]}}